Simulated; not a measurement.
{"formula": "In2Sn2Se5", "space_group": "C2/m", "property": "Mössbauer parameters", "of": {"nucleus": "119Sn"}, "method": {"name": "r²SCAN+rVV10", "program": "dft", "known_error": "In our tests its isomer shifts missed 27 measured ones by 0.12 mm/s on average, and its splittings were typically a quarter off, and too large for tin(II)."}, "notes": ["The parameters are for atoms at rest. Velocities are for the γ ray of 23.87 keV. The splitting has the sign of eQVzz, for the excited level's tabulated quadrupole moment Q of −132 mb (Stone, IAEA, INDC(NDS)-0833, 2021).", "The isomer shift is against CaSnO₃ or SnO₂, from the density at the nucleus by a straight line that is fitted to the measured shifts of 27 sites. How well it ranks similar crystals hasn't been tested.", "Spin–orbit coupling is left out, which can move the gradients at and beside In and Sn. In our tests it moved some heavy elements' by next to nothing, and Bi's in Bi₂Se₃ by over half."], "caution": "The crystal's structure or ground state is in some doubt; see the notes after the results.", "values": {"sites": {"Sn": {"isomer_shift_mm_per_s": 3.67, "quadrupole_splitting_mm_per_s": -0.09, "Vzz_1e21_V_per_m2": 1.12, "asymmetry": 0.34, "Vzz_axis": "at 89° to its shortest bond (to Se)"}}}, "structure": {"cell": {"a": 14.413, "b": 4.159, "c": 10.841, "beta": 122.74}, "sites": [["In", "4i", 0.2185, 0, 0.6082], ["Sn", "4i", 0.4076, 0, 0.0835], ["Se", "2a", 0, 0, 0], ["Se", "4i", 0.1993, 0, 0.8248], ["Se", "4i", 0.3865, 0, 0.5702]], "relaxed_in": "r²SCAN+rVV10", "starting_structure": "a calculated one from the Alexandria database"}, "ground_state": {"method": "r²SCAN+rVV10", "program": "dft", "energy_above_hull_meV_per_atom": 116, "magnetic_order": "none"}, "notes_on_the_results": {"notes": ["By Löwdin's projections, Sn's valence shell holds 1.86 s and 1.73 p electrons, of which the p orbital along the axis of Vzz holds 0.57 electrons, and the two across it 0.58 each on average. These counts move charge from anions to cations, so they compare only between sites with like neighbours, and to about 0.03 electron. In our tests an imbalance of under 0.2 electron followed the gradient poorly. In a few test crystals an s electron was worth about +3.6 mm/s of shift, and a p electron −0.4.", "The remaining notes are on the crystal's structure and ground state.", "In r²SCAN+rVV10, a gap as narrow as this crystal's is often half the real one, or less."]}, "run_times": {"this_property": ["r²SCAN+rVV10 single point with electric field gradients (9 atoms, 144 k-points): 42 s on 4 vCPUs (Intel Xeon).", "r²SCAN+rVV10 single point (9 atoms, 144 k-points): 55 s on 4 vCPUs (Intel Xeon).", "Together these used 6.5 vCPU-minutes."]}}